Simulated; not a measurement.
{"film": "CuAl", "face": "η₂-CuAl(001)", "precursor": "[CuI]3", "co_reactants": ["Al(CH3)3", "H2"], "about": "A calculated cycle of thermal atomic layer deposition (ALD), in growth on one face of the film itself, so it says nothing of nucleation on another material. Its values are calculated, and use a measurement only where they say so. The precursor and the process may never have been tried, and volatility wasn't calculated. * marks an adsorbed species, (g) a gas and (s) a solid. Formulas show which atoms are joined, and no multiple bonds.", "caveat": "In rev-vdW-DF2's tests of this slab with Cl, CO and an adatom, a finer k-mesh than the energies' moved an energy of adsorption by up to 0.02 eV (1.6%), a wider cell (where the site was the same) by 0.01 eV (1.1%), and more held layers by 0.05 eV (3.6%), where the percentages are of those energies' mean size. The film is taken to be this form of the crystal, though it may grow in another, or be amorphous.", "series": ["Thermal ALD on η₂-CuAl(001) with Al(CH3)3 and then H2, in which the metal's precursor changes", "Thermal ALD on η₂-CuAl(001) from [CuI]3, in which the co-reactant changes", "Thermal ALD from [CuI]3 and Al(CH3)3 and then H2, in which the film or its face changes"], "conditions": "[CuI]3 at 10 Pa for 2 s, then Al(CH3)3 at 100 Pa for 10 s, then H2 at 100 Pa for 10 s, each followed by 5 s in vacuum. Single CuI units are in equilibrium with larger molecules, which are taken to land as such units with no barrier. Single Al(CH3)3 units are in equilibrium with larger molecules, which are taken to land as such units with no barrier.", "method": {"slab": "The slab was cut from the crystal at rev-vdW-DF2's lattice (a = 12.064, b = 4.085, c = 6.914 Å), and is 11.3 Å thick, with its lowest 70% of atoms held and Al and Cu outermost. That cell is monoclinic, with β = 124.9°. In rev-vdW-DF2 it had the lowest surface energy of 43 endings of 6 low-index faces that aren't polar, each in its smallest cell, at chemical potentials midway between those of the film's equilibria with its two neighbouring solids.", "dft": "Plane-wave PAW DFT in our DFT code. Each adsorbed fragment and each step was calculated alone on a slab about 11 to 14 Å wide. Learned potentials proposed poses and paths, and rev-vdW-DF2 gave the structures and the adsorbates' harmonic vibrations. r²SCAN+rVV10, optB88-vdW and RPBE are single points on those. optB88-vdW is close kin to rev-vdW-DF2, so their agreement shows little. RPBE has no dispersion, and can leave a molecule unbound on those structures, which acts as a false barrier to its landing, so its kinetics means little for bulky precursors.", "network": "The steps were listed by rule: the loss of each ligand, the scissions of small fragments, chosen transfers of H and of ligands, and the ways to volatile products. A step outside that list may be faster. A metal complex or silane that any of our cycles doses is taken only in the pose in which it lands, even where a step makes it on the face. Some have a form that is lower by 0.2 to about 2 eV, so such a step can be far too slow. No step here joins C* to C2*, which can matter. The co-reactant by itself runs on all this cycle's steps, which depend on the precursor's ligands, so its own deposit, and whether growth counts as self-limited, can differ greatly between cycles on one face.", "rates": "Harmonic transition-state theory, on the adsorbates' own modes less a saddle's lowest, with those under 50 cm⁻¹ raised to that, and ideal gases with their full entropy. There's no tunnelling, and equivalent paths count once. Diffusion and a molecule's landing in its adsorbed state are assumed to have no barrier. An atom joins or leaves a solid, with no barrier, as a bare adatom. On a flat face a lone one usually lies well above the solid, so the last ligand may leave more easily at a real step or island. A metal atom can also do so with one of the face's O, as at a kink, and in a further run with one halogen. Either can give etching, which may or may not be real. Where DFT's layers of a compound film's own elements, or of Al or Zn, gather into islands, atoms also pass straight between those and the solids, which can speed etching as well as growth, though a step's values are a lone adatom's. Other atoms first have to leave theirs.", "simulation": "Our own mean-field rate equations, with 15 sites a nm² and nothing fitted to measurements, ran from the clean face for up to 100 cycles. Residues can go on building up for thousands, so even a growth that isn't marked as still changing may later fall, or stop. By-products never return, one with a metal, Si or B but no C or H leaves no faster than its vapour pressure in that functional allows (where it isn't also a reactant, and the calculated solids and 100 Pa of O2 can make it up; RPBE's is often many powers of ten above the others', and can give false etching), and the face keeps its structure. In a cycle, residues stay on top and block the face, and a solid that their chemical potentials favour is only noted. The precursor was also run by itself, on the steps that all its cycles on this face share, and once more with its metal's carbides, nitrides, oxides and phosphides free to grow and one atomic layer of the film within reach. Any carbon of its own can also become graphite, with no barrier, in a third such run, and in no other. In those three its own O, and its N except on a nitride, are crowded as its other fragments are. No other solid has a surface of its own, so the model can miss the growth of an oxide that ends a real window. The cycles ended sooner only where they repeated exactly, or were very slow to integrate. Any others are marked as still changing if their deposit varied by over 5% plus 0.005 atoms a nm² in the last 30, unless they swing. A swing's mean can depend on the time steps. The metal and each calculated compound of the film's two elements can grow, with no barrier to nucleation or to mixing, though a bare metal atom reaches a compound only through its pure solid, and one atomic layer of the earlier film can react in each cycle, or in the whole of a reactant's run by itself. Many windows rest on that depth. Bare foreign adatoms that are under 1e-20 a site name no solid, unless the face also holds islands of them, or bare carbon chains.", "crowding": "A fragment's binding weakens as in DFT's layers of it, or of one with the same two or more atoms other than H, and steeply beyond the densest, which a small cell can make too sharp for a large ligand. Any other, and NH3, is raised by the layer's spreading pressure times its van der Waals footprint, and if it's volatile by at most its binding. Any attraction in DFT's layers is left out, unless single atoms gather into islands. A gas with a calculated vapour pressure counts as volatile above 1e-4 Pa, a sharp switch that can itself start or stop the growth. Only this cycle's own layers lend their curves, so another cycle on this face may crowd the same fragment differently. A molecule that may lie on top of the layer takes almost no room, so one that evaporates slowly can pile up past a layer. A metal complex's saddle is raised as its reactants are, and any other by the mean of its two sides. There are no hydrogen bonds between unlike species, so NH3 and H2O are hindered too much. In 5678 of our rev-vdW-DF2 calculations of a fragment or a saddle in a layer of another, made after this rule was chosen, the mean rise was 0.52 eV, and 0.80 eV by this rule, whose mean error was 0.50 eV (77% of the rises' mean size). 40% of those layers were of O, CO, Cl or F, and 75% on pure metals. A full layer can jam, since a step's products need their whole size in it, which can give a false lack of growth. Growth can be very sensitive to those sizes: making one residue 7% smaller cut one cycle's a hundredfold, and giving fragments that differ only in H their own sizes, in place of one, moved some onsets by over 200 K, in several functionals alike. The model also assumes that H crowds only H, that bare metal atoms crowd only each other, that a co-reactant's own O, N, halogen, Si, B, Al or Zn species crowd only each other (but for O beside a halide or oxide precursor), and that all the rest crowd each other. In DFT's layers those groups do crowd each other. The assumption stands in for a real layer's defects and for reactions on top of it, so the groups' amounts can add up to more than a real face holds. One further run has a single group."}, "checks_against_measurements": ["This model missed our pass mark against published processes (70% of each outcome right, and temperatures within 50 K, better than guessing their median and 75% in order). So did an earlier version, whose cases guided its changes. It ran at its own doses, on flat faces, and is fitted to no case, but wasn't built blind to any. Growth counted, self-limited or not, at any temperature that the paper tried, unless one foreign solid stayed favoured. The figures are rev-vdW-DF2's. Its new cases are too few for a pass. Of 6 processes that grew the metal, it grew it in 3, but all of those are just old cases with one more dose. In 6 that grew an oxide or a nitride, it grew no metal, but nothing else either. For 7 precursors, its temperatures of decomposition were a mean 219 K from the published ones (42% of the absolute temperature; +162 K with its sign), or 120 K (23%; +40 K) if their carbon can become graphite, against 85 K for guessing their median. Many of the published ones are only upper bounds, and one is disputed. On the old cases, which are no test of the changes, it grew the metal in 19 of the 24 that did (RPBE in 4, and rev-vdW-DF2 in 2 if every adsorbate crowds every other), and wrongly in 3 of the 11 that didn't. It was off by 78 K (16%; +58 K) in 18 lowest reported temperatures of growth, against 47 K for guessing, and by 267 K (50%; +255 K) in 8 of decomposition, or 126 K (24%; +37 K) with graphite, against 86 K. Temperatures outside 50 to 650 °C count as those ends, and without graphite 9 of the 15 precursors didn't decompose below 650 °C. Most of the processes that grew the metal burn the ligands of Ru, Rh or Ir, and none confirms the model's growth from a chloride, or of a silicide or an aluminide.", "The model also missed our pass mark on published processes for Co, Cu, Ni, Pt, W and four nitrides, with no silicide or aluminide among them. They were listed beforehand, but the model was then changed after runs on closely related cycles, and a few weren't calculated. In rev-vdW-DF2 it grew the metal in 13 of 15 that did (7 if every adsorbate crowds every other, and 4 in RPBE), though two of those were only a Cu precursor's own decomposition. The count stayed at 13 until more of nitrogen's steps were added, which made it 14, but that came after these results had been seen, so the gain is no test. It grew the metal in just 2 of 12 more that had been set aside as poorer tests. It grew a conducting nitride in 2 of 10 that did, and only from 450 °C. Of 28 that gave an oxide, another nitride or nothing, it wrongly grew the conductor in 11 (4 with that crowding), and nothing in 14. With O₂ or O₃ as the only co-reactant, all 12 processes of Co, Cu, Ni and W really gave oxides, but it gave the metal in 7. It was off by a mean 122 K (23% of the absolute temperature; +89 K with its sign) in 11 lowest reported temperatures of growth, most of all on the nitrides, against 79 K for guessing their median. In 11 temperatures of decomposition, many only bounds and none on Cu or Ni, it was off by 264 K (51%; +264 K), or 135 K (26%; +84 K) with graphite, against 66 K. Those figures count as 650 °C the 2 that didn't grow below that, and the 7 that didn't decompose (1 with graphite).", "Against the tabulated enthalpies of 26 whole reactions of 12 precursors (halides, carbonyls and RuO₄), for each molecule of precursor, the mean absolute error was 1.57 eV (47% of the mean size) in rev-vdW-DF2, 1.59 (47%) in r²SCAN+rVV10, 1.94 (57%) in optB88-vdW and 1.76 (52%) in RPBE. Every one was too far uphill in every method, so the methods' spread doesn't show this error. VASP repeated three of them in all but RPBE, and was a further 0.05 to 0.36 eV uphill (2% to 13% of the error). In rev-vdW-DF2, 93 differences between them of over 0.3 eV (5.1 on average) were 15% off, and 95% had the right sign. So rev-vdW-DF2 missed our pass mark (0.5 eV and 15%). For 3 that burn two precursors' ligands, the mean absolute error was 5.53 eV (8.9% of the mean size) in rev-vdW-DF2, 4.46 (7.1%) in r²SCAN+rVV10, 5.67 (9.1%) in optB88-vdW and 4.88 (7.8%) in RPBE. So rev-vdW-DF2 missed our pass mark (the same).", "Against 15 barriers of small molecules on Ru, Rh, Ir and NiAl, derived from measurements (three are those of functionals that match molecular beams, one of them RPBE), the mean absolute error was 0.41 eV (46% of the mean size) in rev-vdW-DF2, 0.50 (55%) in r²SCAN+rVV10, 0.35 (39%) in optB88-vdW and 0.16 (18%) in RPBE. On average rev-vdW-DF2 put the 7 from the gas 0.56 eV (77%) too low, the 5 splittings on the surface 0.29 eV (31%) too low and the 3 recombinations 0.28 eV (22%) too high. In rev-vdW-DF2, 29 differences between them of over 0.2 eV (0.87 on average) were 58% off, and 86% had the right sign. So rev-vdW-DF2 missed our pass mark (0.2 eV and 25%, with differences under 50% off and 85% right in sign). RPBE met it. Trends between faces are barely tested. No measured case had a halogen, a precursor or a large ligand, or was on Mo or a silicide.", "Against 9 binding energies of H, O and small molecules on Ru, Rh and Ir, derived from measurements, the mean absolute error was 0.33 eV (29% of the mean size) in rev-vdW-DF2, 0.49 (43%) in r²SCAN+rVV10, 0.33 (29%) in optB88-vdW and 0.29 (25%) in RPBE. In rev-vdW-DF2, all of them were too strong. RPBE's error is mostly that of NH₃ and two alkanes, which it binds too weakly or not at all. In rev-vdW-DF2, 7 differences between them of over 0.2 eV (0.61 on average) were 25% off, and 100% had the right sign. So rev-vdW-DF2 missed our pass mark (0.2 eV and 25%, with differences under 50% off and 85% right in sign). Trends between faces are barely tested. No measured case had a halogen, a precursor or a large ligand, or was on Mo or a compound."], "this_network": {"fragments": 44, "steps": {"with a saddle": 65, "with no saddle on their lowest proposed path": 2, "with an estimated top": 2, "dropped, since a fragment of theirs falls apart by itself": 1}, "layers": 10}, "how_steps_are_given": "Each functional's list is the reaction energy and the barrier (electronic, in eV), and log10 of the rate constant per second at 200, 300 and 400 °C. All are for the bare face, and count from reactants that lie apart, so crowding changes them. A rate is the constant times each reactant's coverage, and a landing's is for one site at its dose's pressure. The bonds and the prefactor are rev-vdW-DF2's, and the prefactor goes with the electronic barrier at 300 °C. The lists of fastest steps rank only scissions, chosen transfers and desorption, and not additions or most other reverse steps, which may be faster.", "cycle": {"simulation": "rev-vdW-DF2's at 100 °C", "outcome": "unlimited growth, off the film's composition, with solid C favoured", "its last cycle's balance for each Cu atom, to two figures, without traces but with side reactions, which an endless supply of gas can make huge": "0.96 Al(CH3)3(g) + 0.33 [CuI]3(g) → Cu(s) + 0.99 Al(CH3)2I(g) + 0.99 CH3(g)", "doubt": "For its gases to leave at 100 °C, the model's crowding has to weaken their binding: CH3's by at least 1.1 eV. On a real face they may stay, or react in another way.", "route": "One closed route along that cycle's net flows, for one unit of Cu. Others run beside it, so its net reaction needn't be the balance. On balance this route takes up no H2.", "net": {"reaction": "Al(CH3)3(g) + 1/3 [CuI]3(g) → Cu(s) + Al(CH3)2I(g) + CH3(g)", "electronic energy, and free energy at 200, 300 and 400 °C with each gas at 1 bar, in eV": {"rev-vdW-DF2": [0.82, 0.35, 0.26, 0.18], "r²SCAN+rVV10": [0.52, 0.04, -0.05, -0.13], "optB88-vdW": [0.82, 0.35, 0.26, 0.18], "RPBE": [0.97, 0.5, 0.41, 0.33]}, "agreement": "The functionals disagree on the sign at 300 °C, where they differ by up to 0.46 eV, or 188% of its mean size.", "by_other_methods": {"about": "Enthalpy at 298 K, partly from measurement. The gases and the solid's free atoms are in each method, in Gaussians, with rev-vdW-DF2's vibrations. The atoms condense by their elements' measured enthalpies of sublimation (CRC Handbook, 2000), and a compound forms from its elements in rev-vdW-DF2. It has no spin–orbit coupling, whose lowering of a heavy atom would put deposition further downhill. No rate or simulation uses it. Against the tabulated enthalpies of 12 reductions of gaseous halides and oxides by H₂, the mean absolute error was 0.46 eV (20% of the mean size) in ωB97M-V, 0.55 (23%) in ωB97M(2) and 0.35 (15%) in CCSD(T). So ωB97M-V missed our pass mark (0.5 eV and 15%). On the 26 reactions by which the slabs' methods were checked, the mean absolute error was 0.72 eV (21% of the mean size) in ωB97M-V, 0.85 (25%) in ωB97M(2) and 0.32 (9.4%) in CCSD(T). On the 3 that burn ligands, the mean absolute error was 1.68 eV (2.7% of the mean size) in ωB97M-V, 1.68 (2.7%) in ωB97M(2) and 0.32 (2.1%) in CCSD(T) (on the 1 that gave a value). No scored case had Rh or Ir.", "enthalpy_at_25_°C_eV": {"CCSD(T)": 1.08, "ωB97M-V": 0.96, "ωB97M(2)": 1.17}}}, "doses": [{"dose": "[CuI]3", "sum": "1/3 [CuI]3(g) + CH3* → Cu(s) + CH3(g) + I*", "steps": [{"step": "[CuI]3(g) → 3 CuI*", "times": "1/3", "rev-vdW-DF2": [-4.62, 0.0, 3.5, 3.5, 3.5], "r²SCAN+rVV10": [-4.85, 0.0, 3.5, 3.5, 3.4], "optB88-vdW": [-4.72, 0.0, 3.5, 3.5, 3.4], "RPBE": [-3.12, 0.0, 3.5, 3.5, 3.5]}, {"step": "CuI* → Cu* + I*", "rev-vdW-DF2": [0.29, 0.41, 7.8, 8.6, 9.1], "r²SCAN+rVV10": [0.51, 5.7, 6.8, 7.6], "optB88-vdW": [0.23, 0.36, 8.4, 9.1, 9.5], "RPBE": [0.33, 0.45, 7.4, 8.3, 8.8], "bonds_at_the_saddle": "Cu–I 4.05 Å", "log10_prefactor": 12.2}, {"step": "CH3* → CH3(g)", "rev-vdW-DF2": [2.46, 2.46, -9.4, -5.0, -2.0], "r²SCAN+rVV10": [2.31, 2.31, -7.8, -3.7, -0.9], "optB88-vdW": [2.5, 2.5, -9.7, -5.3, -2.2], "RPBE": [2.09, 2.09, -5.4, -1.8, 0.8], "log10_prefactor": 16.6}, {"step": "Cu* → Cu(s)", "reaction_energy_eV": {"rev-vdW-DF2": -0.56, "r²SCAN+rVV10": -0.84, "optB88-vdW": -0.5, "RPBE": -0.47}}]}, {"dose": "Al(CH3)3", "sum": "Al(CH3)3(g) + I* → Al(CH3)2I(g) + CH3*", "steps": [{"step": "Al(CH3)3(g) → Al(CH3)3*", "rev-vdW-DF2": [-1.25, 0.0, 5.0, 4.9, 4.9], "r²SCAN+rVV10": [-1.51, 0.0, 5.0, 4.9, 4.9], "optB88-vdW": [-1.26, 0.0, 5.0, 4.9, 4.9], "RPBE": [-0.37, 0.0, 2.8, 2.4, 2.1]}, {"step": "Al(CH3)3* + I* → Al(CH3)3I*", "note": "Its top isn't a converged saddle, but is held where a learned potential's was.", "rev-vdW-DF2": [0.44, 0.84, 5.1, 6.7, 7.8], "r²SCAN+rVV10": [0.52, 1.0, 3.4, 5.3, 6.6], "optB88-vdW": [0.38, 0.74, 6.2, 7.6, 8.5], "RPBE": [0.25, 0.66, 7.1, 8.3, 9.2], "log10_prefactor": 14.1}, {"step": "Al(CH3)3I* → Al(CH3)2I* + CH3*", "rev-vdW-DF2": [-0.76, 0.36, 9.6, 10.2, 10.7], "r²SCAN+rVV10": [-0.75, 0.46, 8.5, 9.3, 9.9], "optB88-vdW": [-0.75, 0.33, 9.9, 10.5, 10.9], "RPBE": [-0.6, 0.29, 10.3, 10.8, 11.2], "bonds_at_the_saddle": "Al–C 3.56 Å", "log10_prefactor": 13.4}, {"step": "Al(CH3)2I* → Al(CH3)2I(g)", "rev-vdW-DF2": [1.74, 1.74, 0.4, 3.5, 5.6], "r²SCAN+rVV10": [1.89, 1.89, -1.2, 2.1, 4.4], "optB88-vdW": [1.8, 1.8, -0.2, 3.0, 5.2], "RPBE": [0.77, 0.77, 10.7, 12.0, 12.8], "log10_prefactor": 18.8}]}]}, "competing_reactions": {"fastest_steps_of_each_reactant_and_ligand": {"CuI*": [{"step": "CuI* → Cu* + I*", "values": "as above"}, {"step": "CuI* + Al* → AlI* + Cu*", "rev-vdW-DF2": [0.44, 6.0, 7.1, 7.9], "r²SCAN+rVV10": [0.59, 0.8, 4.0, 5.5, 6.5], "optB88-vdW": [0.41, 6.0, 7.1, 7.9], "RPBE": [0.47, 0.69, 5.1, 6.4, 7.3], "bonds_at_the_saddle": "Cu–I 3.56 Å, I–Al 3.33 Å", "log10_prefactor": 12.5}, {"step": "Al(CH3)2* + CuI* → Al(CH3)2I* + Cu*", "rev-vdW-DF2": [0.25, 0.72, 5.1, 6.4, 7.4], "r²SCAN+rVV10": [0.4, 0.83, 3.9, 5.4, 6.5], "optB88-vdW": [0.19, 0.69, 5.4, 6.7, 7.6], "RPBE": [0.27, 0.74, 4.8, 6.2, 7.2], "bonds_at_the_saddle": "Cu–I 3.23 Å, Al–I 3.86 Å", "log10_prefactor": 12.8}, {"step": "CuI* → CuI(g)", "rev-vdW-DF2": [3.3, 3.3, -18.4, -12.4, -8.3], "r²SCAN+rVV10": [3.64, 3.64, -22.0, -15.4, -10.8], "optB88-vdW": [3.33, 3.33, -18.7, -12.7, -8.5], "RPBE": [2.58, 2.58, -10.8, -6.1, -2.9], "log10_prefactor": 16.6}], "Al(CH3)3*": [{"step": "Al(CH3)3* → Al(CH3)2* + CH3*", "rev-vdW-DF2": [-0.28, 0.05, 12.3, 12.4, 12.4], "r²SCAN+rVV10": [-0.12, 0.11, 11.6, 11.9, 12.0], "optB88-vdW": [-0.32, 0.03, 12.5, 12.6, 12.6], "RPBE": [-0.28, 0.04, 12.4, 12.5, 12.6], "bonds_at_the_saddle": "Al–C 2.78 Å", "log10_prefactor": 12.8}, {"step": "Al(CH3)3* → Al(CH3)3(g)", "rev-vdW-DF2": [1.25, 1.25, 5.7, 7.9, 9.4], "r²SCAN+rVV10": [1.51, 1.51, 2.9, 5.6, 7.4], "optB88-vdW": [1.26, 1.26, 5.6, 7.8, 9.3], "RPBE": [0.37, 0.37, 13.0, 13.1, 13.1], "log10_prefactor": 18.9}, {"step": "Al(CH3)3* + CuI* → Al(CH3)3I* + Cu*", "note": "In DFT further bonds parted beyond its top.", "rev-vdW-DF2": [0.74, -0.6, 1.5, 2.9], "r²SCAN+rVV10": [1.03, 1.16, -1.2, 1.0, 2.5], "optB88-vdW": [1.16, -1.1, 1.0, 2.5], "RPBE": [0.58, 1.53, -5.0, -2.2, -0.2], "bonds_at_the_saddle": "Cu–I 4.05 Å, Al–I 3.05 Å", "log10_prefactor": 11.2}], "H2*": [{"step": "H2* → H2(g)", "rev-vdW-DF2": [0.05, 0.05, 12.0, 12.0, 11.9], "r²SCAN+rVV10": [0.05, 0.05, 12.1, 12.0, 11.9], "optB88-vdW": [0.06, 0.06, 11.9, 11.9, 11.8], "RPBE": [-0.01, 0.0, 12.7, 12.5, 12.4], "log10_prefactor": 12.4}, {"step": "H2* → 2 H*", "rev-vdW-DF2": [-0.36, 0.49, 6.2, 6.9, 7.3], "r²SCAN+rVV10": [-0.34, 0.64, 4.6, 5.6, 6.2], "optB88-vdW": [-0.46, 0.47, 6.5, 7.1, 7.5], "RPBE": [-0.26, 0.63, 4.7, 5.7, 6.3], "bonds_at_the_saddle": "H–H 0.97 Å", "log10_prefactor": 11.2}, {"step": "H2* + I* → HI* + H*", "rev-vdW-DF2": [1.37, 1.4, -3.8, -1.3, 0.4], "r²SCAN+rVV10": [1.43, 1.46, -4.4, -1.8, 0.0], "optB88-vdW": [1.38, 1.4, -3.8, -1.3, 0.5], "RPBE": [1.43, 1.47, -4.5, -1.9, 0.0], "bonds_at_the_saddle": "H–H 2.99 Å, H–I 1.64 Å", "log10_prefactor": 11.0}], "CH3*": [{"step": "CH3* → CH2* + H*", "rev-vdW-DF2": [0.47, 1.75, -4.9, -2.0, 0.1], "r²SCAN+rVV10": [0.65, 1.89, -6.4, -3.1, -0.9], "optB88-vdW": [0.37, 1.79, -5.3, -2.3, -0.1], "RPBE": [1.88, -6.2, -3.0, -0.8], "bonds_at_the_saddle": "C–H 1.62 Å", "log10_prefactor": 13.5}, {"step": "CH3* → CH3(g)", "values": "as above"}]}, "the_precursor_alone": {"about": "One dose and purge of the precursor on the clean face at 400 °C, in rev-vdW-DF2's simulation.", "gases_given_off_less_taken_up_per_nm2": {"I2(g)": 66000, "[CuI]3(g)": -44000, "[CuI]4(g)": -28, "I(g)": 12, "AlI3(g)": 7.2, "[CuI]2(g)": -0.34, "CuI(g)": -0.19}, "left_on_each_nm2": {"Cu*": 8.2, "I*": 5.5, "AlI3*": 0.26, "CuI*": 0.11}, "doubt": "For its gases to leave at 400 °C, the model's crowding has to weaken their binding: I2's by at least 1.6 eV and I's by at least 1.0 eV. On a real face they may stay, or react in another way.", "one_of_its_routes": "[CuI]3(g) → 3 Cu(s) + 3/2 I2(g)", "steps": [{"step": "[CuI]3(g) → 3 CuI*", "values": "as above"}, {"step": "CuI* → Cu* + I*", "times": "3", "values": "as above"}, {"step": "2 I* → I2(g)", "times": "3/2", "note": "No minimum was found for I2*, whose pieces stand for it.", "rev-vdW-DF2": [3.84, 3.84, -25.0, -18.0, -13.1], "r²SCAN+rVV10": [4.01, 4.01, -26.8, -19.5, -14.4], "optB88-vdW": [3.96, 3.96, -26.3, -19.1, -14.1], "RPBE": [3.15, 3.15, -17.7, -12.0, -8.0], "log10_prefactor": 15.8}, {"step": "Cu* → Cu(s)", "times": "3", "values": "as above"}]}, "by_thermodynamics": {"about": "Each reactant's most favourable overall reaction by itself or with the film, whatever its rate, among the calculated solids and this network's gases, by rev-vdW-DF2's free energy at 300 °C.", "[CuI]3": {"reaction": "21/5 CuAl(s) + [CuI]3(g) → 4/5 Cu9Al4(s) + AlI3(s)", "electronic energy, and free energy at 200, 300 and 400 °C with each gas at 1 bar, in eV": {"rev-vdW-DF2": [-3.82, -2.83, -2.64, -2.46], "r²SCAN+rVV10": [-4.36, -3.38, -3.19, -3.01], "optB88-vdW": [-3.97, -2.98, -2.79, -2.61], "RPBE": [-1.96, -0.97, -0.78, -0.6]}, "agreement": "The functionals agree on the sign at 300 °C, where they differ by up to 2.41 eV, or 103% of its mean size."}, "Al(CH3)3": {"reaction": "Al(CH3)3(g) → 1/4 Al4C3(s) + 9/4 CH4(g)", "electronic energy, and free energy at 200, 300 and 400 °C with each gas at 1 bar, in eV": {"rev-vdW-DF2": [-1.58, -1.92, -1.98, -2.05], "r²SCAN+rVV10": [-1.71, -2.04, -2.11, -2.17], "optB88-vdW": [-1.54, -1.87, -1.94, -2.01], "RPBE": [-1.28, -1.62, -1.69, -1.75]}, "agreement": "The functionals agree on the sign at 300 °C, where they differ by up to 0.42 eV, or 22% of its mean size."}, "H2": "none"}, "decomposition_in_the_gas": {"method": "Single points in Gaussian bases in our DFT code, on PBE0-D3(BJ) structures, for the single steps that a search with the learned potential OrbMol-v2 found likeliest. Saddles have transition-state theory's rates, and bonds that break without one a ceiling, from rejoining at every collision. The rates are for 10 Pa of the vapour in 100 Pa of N2, and are forward ones alone, so less is lost where the products rejoin. Surfaces, chains and routes of several steps aren't counted, and can be far faster. Against 5 measured rates of silanes' and aluminium alkyls' eliminations at high pressure, the rates were off by a mean factor of 18.1 in ωB97M-V, 19.8 in PBE0-D3(BJ) and 86.0 in r²SCAN-D4. As free-energy barriers, in ωB97M-V, 8 differences between them of over 0.2 eV (0.68 on average) were 29% off, and 100% had the right sign. So ωB97M-V missed our pass mark (tenfold, with differences under 50% off and 85% right in sign). No transition metal's rate was checked, nor the slowing at low pressure. These rates aren't in the simulation.", "[CuI]3": {"fastest_at_400_°C": "CuI → Cu + I", "doubts": ["These are the rates of the route through single CuI alone, and neither the vapour's rate nor a ceiling on it: at 300 °C it's mostly oligomers, which may decompose far faster by themselves."], "log10 of the calculated channels' forward rate per second at 200, 300 and 400 °C": {"ωB97M-V": [-33.1, -24.8, -18.9], "PBE0-D3(BJ)": [-33.4, -25.0, -19.1], "r²SCAN-D4": [-36.4, -27.5, -21.3], "ωB97M(2)": [-36.5, -27.6, -21.3]}, "notes_on_the_results": {"doubts": ["The splitting of Cu2I2 or Cu3I3 or Cu4I4 isn't counted as decomposition. In ωB97M-V, under 0.1% of the formula units in 10 Pa are single CuI at 100 °C, and under 0.1% at 400 °C. The total lacks their reactions with each other, and the oligomers' own channels."]}}, "Al(CH3)3": {"fastest_at_400_°C": "Al(CH3)3 → Al(CH3)2 + CH3", "log10 of a ceiling on the calculated channels' forward rate per second at 200, 300 and 400 °C": {"ωB97M-V": [-21.6, -14.8, -9.9], "PBE0-D3(BJ)": [-18.9, -12.6, -8.1], "r²SCAN-D4": [-17.6, -11.4, -7.1], "ωB97M(2)": [-21.1, -14.3, -9.6], "CCSD(T)": [-20.3, -13.7, -9.0]}}, "H2": {"fastest_at_400_°C": "H2 → 2 H", "log10 of a ceiling on the calculated channels' forward rate per second at 200, 300 and 400 °C": {"ωB97M-V": [-39.8, -31.6, -25.8], "PBE0-D3(BJ)": [-38.0, -30.1, -24.5], "r²SCAN-D4": [-39.4, -31.3, -25.6], "ωB97M(2)": [-39.8, -31.6, -25.8], "CCSD(T)": [-40.2, -31.9, -26.1]}}}}, "simulated_growth": {"about": "Simulated every 25 °C. Growth is the metal's atoms a nm² in the last cycle, and counts from 0.15. It's unlimited, as in chemical vapour deposition, if it's over 30 or if a dose of the precursor by itself still deposits over a quarter as much after 200 to 1,900 s of it, on the shared steps, which lack any traps or routes that this cycle's add. That deposit may then still be changing, by tenfold or more. What one reactant deposits otherwise is named at about that share, and etching is a net loss of the metal. Such rates assume an endless supply of gas. Self-limited growth needn't be saturated, since the cycle may clear the residues that stop a reactant by itself. A window is where growth is self-limited, the metal's share of the deposit is within 9 at.% of the film's, the precursor doesn't go on depositing with its residues, and no foreign solid is named. One is named only if it's favoured at the end of every dose (in unlimited growth, of the precursor's), among the elements and the incomplete set of compounds, nearly all binary, that were calculated. The face also has to hold over one atom a nm² of each of its foreign elements, even if only in whole ligands, so a solid may be favoured within a window too. Of several, the one that gains most for each of its atoms is named, though another may be more stable. All four functionals put every checked deposition from a halide, a carbonyl or RuO4 too far uphill, by about half of its enthalpy's mean size, so a lack of growth, or etching, may be false even where they agree.", "doubt": "For this halide the functionals may err downhill. rev-vdW-DF2's enthalpy of 1/4 [CuI]4(g) → Cu(s) + 1/2 I2(g) at 25 °C is 0.16 eV, 62% under ωB97M-V's 0.42 (which uses the metal's measured sublimation), and optB88-vdW's is near it. So their growth, above all by the precursor alone, may be false or begin too cold. Any metal from the precursor by itself grows at this compound face's rates, though it would soon cover the face, so such growth may be false. In rev-vdW-DF2 CuI's dose is over 10,000 times its vapour pressure at 50 to 175 °C, so it would probably just condense there. The model doesn't let it, so any growth there may be false. Near or below the simulated amounts of CH3*, DFT's layers rebuild the face or react, so their saturation is unsure, and a real face may go on reacting.", "rev-vdW-DF2": {"outcomes": {"50 to 75 °C": "no growth of CuAl", "100 to 125 °C": "unlimited growth, off the film's composition, with solid C favoured", "150 °C": "unlimited growth, off the film's composition", "175 to 300 °C": "unlimited growth, off the film's composition, with solid C favoured", "325 to 650 °C": "unlimited growth, off the film's composition"}, "°C": [100, 150, 200, 250, 300, 350, 400], "Cu in a cycle": [0.44, 23, 92, 1000, 7900, 39000, 120000], "Al in a cycle": [0, 0, 0, 0, 4.0, 44, 320], "Cu from the precursor alone": [1.3, 28, 330, 2400, 12000, 44000, 130000], "still_changing_in_the_last_cycle": "175 to 200 °C", "at_75_°C_where_the_cycles_give_no_growth": {"left_on_each_nm2": {"Cu*": 8.1, "CH3*": 8.1, "Al(CH3)3I*": 0.81, "Al(CH3)I2*": 0.067}, "most_limiting_step": "CH3* → CH3(g), in the dose and purge of [CuI]3. Its barrier on the bare face is 2.46 eV. Made ten times faster both ways, it raises the growth a few cycles later from 0.057 to 0.3, the most of 7 tried that pile up no residue. Over the last 20 of 200 more cycles the mean growth is 0.29 with that haste, and 0.055 without."}}, "r²SCAN+rVV10": {"outcomes": {"50 to 125 °C": "self-limited growth, off the film's composition", "150 to 200 °C": "unlimited growth, off the film's composition, with solid CuI favoured", "225 to 600 °C": "unlimited growth, off the film's composition", "625 °C": "unlimited growth", "650 °C": "unlimited growth; the co-reactant by itself, from the clean face, goes on depositing its own metal"}, "°C": [100, 150, 200, 250, 300, 350, 400], "Cu in a cycle": [7.5, 10, 50, 400, 2400, 11000, 42000], "Al in a cycle": [0.16, 0, 0, 14, 170, 1200, 6500], "Cu from the precursor alone": [0.1, 2.9, 44, 410, 2500, 11000, 42000], "atoms from Al(CH3)3 alone, in one dose after a long exposure of the clean face": [0, 0, 0, 0.04, 0.76, 8.6, 69]}, "optB88-vdW": {"outcomes": {"50 to 75 °C": "no growth of CuAl", "100 to 150 °C": "unlimited growth, off the film's composition, with solid C favoured", "175 °C": "unlimited growth, off the film's composition, with solid CuI favoured", "200 to 425 °C": "unlimited growth, off the film's composition, with solid C favoured", "450 to 650 °C": "unlimited growth, off the film's composition"}, "°C": [100, 150, 200, 250, 300, 350, 400], "Cu in a cycle": [0.23, 10, 86, 110, 1200, 12000, 46000], "Al in a cycle": [0, 0, 0, 0.033, 2.3, 25, 190], "Cu from the precursor alone": [0.46, 11, 140, 1100, 6000, 23000, 67000], "atoms from Al(CH3)3 alone, in one dose after a long exposure of the clean face": [0, 0, 0, -0.021, 0, 0.28, 2.8], "still_changing_in_the_last_cycle": "200 to 225 °C", "at_75_°C_where_the_cycles_give_no_growth": {"left_on_each_nm2": {"Cu*": 8.1, "CH3*": 8.1, "Al(CH3)3I*": 1.9, "H*": 0.3}, "most_limiting_step": "CH3* → CH3(g), in the dose and purge of [CuI]3. Its barrier on the bare face is 2.50 eV. Made ten times faster both ways, it raises the growth a few cycles later from 0.03 to 0.15, the most of 2 tried that pile up no residue. Over the last 20 of 200 more cycles the mean growth is 0.15 with that haste, and 0.027 without."}}, "RPBE": {"outcomes": {"50 °C": "no growth of CuAl", "75 to 250 °C": "self-limited growth, off the film's composition", "275 to 350 °C": "self-limited growth, off the film's composition; a dose converts or removes nearly all of the main solid within reach, so the amounts may depend on that assumed depth", "375 to 400 °C": "unlimited growth; a dose converts or removes nearly all of the main solid within reach, so the amounts may depend on that assumed depth; the co-reactant by itself, from the clean face, goes on depositing its own metal", "425 to 575 °C": "unlimited growth, off the film's composition; a dose converts or removes nearly all of the main solid within reach, so the amounts may depend on that assumed depth; the co-reactant by itself, from the clean face, goes on depositing its own metal", "600 to 625 °C": "unlimited growth, off the film's composition; the co-reactant by itself, from the clean face, goes on depositing its own metal", "650 °C": "unlimited growth; the co-reactant by itself, from the clean face, goes on depositing its own metal"}, "°C": [100, 150, 200, 250, 300, 350, 400], "Cu in a cycle": [1.5, 4.1, 4.1, 7.6, 18, 28, 54], "Al in a cycle": [0, 0, 0.018, 1.0, 8.1, 18, 69], "Cu from the precursor alone": [0, 0.0066, 0.061, 0.38, 1.6, 5.8, 17], "atoms from Al(CH3)3 alone, in one dose after a long exposure of the clean face": [0, 0, 0, 0.013, 0.27, 3.4, 28], "earlier_cycles_that_did_grow_where_the_last_doesn't,_if_ten_or_more": {"50 °C": 47}, "at_50_°C_where_the_cycles_give_no_growth": {"left_on_each_nm2": {"Cu*": 8.2, "CH3*": 5.6}, "most_limiting_step": "CH3* → CH3(g), in the dose and purge of [CuI]3. Its barrier on the bare face is 2.09 eV. Made ten times faster both ways, it raises the growth a few cycles later from 0.076 to 0.36, the most of 4 tried that pile up no residue. Over the last 20 of 200 more cycles the mean growth is 0.36 with that haste, and 0.076 without."}}, "rev-vdW-DF2, if every adsorbate crowds every other": {"50 °C": "no growth of CuAl", "75 °C": "unlimited growth, off the film's composition, with solid CuI favoured", "100 to 225 °C": "unlimited growth, off the film's composition", "250 to 325 °C": "unlimited growth, off the film's composition, with solid C favoured", "350 to 650 °C": "unlimited growth, off the film's composition"}, "rev-vdW-DF2, if a metal atom can join or leave the film with one halogen, as at a kink": {"50 to 75 °C": "no growth of CuAl", "100 to 125 °C": "unlimited growth, off the film's composition, with solid C favoured", "150 °C": "unlimited growth, off the film's composition", "175 to 300 °C": "unlimited growth, off the film's composition, with solid C favoured", "325 to 650 °C": "unlimited growth, off the film's composition"}}, "one_simulated_cycle": {"about": "Cycle 100 of rev-vdW-DF2's simulation at 100 °C, on each nm². Only the largest amounts are given.", "doses": [{"dose": "[CuI]3", "gases_given_off_less_taken_up": {"CH3(g)": 0.44, "[CuI]3(g)": -0.15}, "left_after_its_purge": {"Cu*": 8.1, "CH3*": 7.6, "I*": 0.45}, "change_in_solids": {"Cu(s)": 0.44}}, {"dose": "Al(CH3)3", "gases_given_off_less_taken_up": {"Al(CH3)2I(g)": 0.44, "Al(CH3)3(g)": -0.43, "[Al(CH3)3]2(g)": -0.0067}, "left_after_its_purge": {"Cu*": 8.1, "CH3*": 8.1}, "change_in_solids": {}}, {"dose": "H2", "gases_given_off_less_taken_up": {}, "left_after_its_purge": {"Cu*": 8.1, "CH3*": 8.1}, "change_in_solids": {}}]}, "simulated_window_up_to_400_°C": {"rev-vdW-DF2": "none", "r²SCAN+rVV10": "none", "optB88-vdW": "none", "RPBE": "none", "agreement": "No functional has one.", "rev-vdW-DF2, if every adsorbate crowds every other": "none", "rev-vdW-DF2, if a metal atom can join or leave the film with one halogen, as at a kink": "none", "self-limited growth, without the window's other conditions": {"rev-vdW-DF2": "none", "r²SCAN+rVV10": "50 to 125 °C", "optB88-vdW": "none", "RPBE": "75 to 350 °C"}}}